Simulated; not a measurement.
{"property": "binding of a point defect to a dislocation", "host": "ZnSe", "host_structure": "zinc-blende", "dislocation": "30° Shockley partial", "burgers_vector": "1/6⟨112⟩, 2.31 Å long", "line": "⟨110⟩", "glide_plane": "{111}", "core": "Zn core", "form": "glide set, unreconstructed", "defect": "interstitial H", "series": ["Interstitials at the 30° Shockley partial (Zn core) in ZnSe, by defect", "Interstitial H at the dislocations of ZnSe, by dislocation"], "definition": "The defect's energy in the perfect crystal less that at its best place found at the core, each over the same cell without it, so that a positive value means attraction. The defect is defined by the atoms added and removed, and may take any shape. The main value has the Fermi level at the middle of each method's own gap, and on each side the charge that HSE06 makes stable there, among those found. The cores' own bands keep their filling.", "cell": "A periodic cell of 576 atoms, 16.0 Å long along the line, has two straight dislocations of opposite sign, joined by a ribbon of intrinsic stacking fault. Each lies 19 Å from the nearest other, and the cell was strained to cancel its mean stress, except along the line. The two cores are chemically unlike, and can carry opposite charges, which shifts each one's electrostatic potential. One dislocation takes the defect.", "method": "Plane-wave PAW DFT in our DFT code, at 0 K, with no vibrations or spin–orbit coupling. Every run has a cutoff of 330 eV (the middle of its fade, and below the program's default for many elements), with our DFT code's larger frozen core for Se, and Gaussian smearing of 0.01 eV. r²SCAN relaxed the structures, at its own lattice. The values in HSE06 and a dielectric-dependent r²SCAN hybrid (15.6% exact exchange, which is 1/ε∞ in r²SCAN) are single points on those. Each supercell's energy follows our DFT code's search for lower electronic states, magnetic ones included. The reference is a perfect supercell of 576 atoms with the same length along the line. Forces are under 0.02 eV/Å, at the k-point (¼, ¼, ¼). Charged cells have Kumagai and Oba's correction, with r²SCAN's static permittivity (a mean of 9.5), and the two cells are aligned by the potential at the atoms farthest from the cores. A charge counts only where our own test finds its carriers bound to the defect, and not spread through the cell or along a core. A carrier that only a hybrid's own relaxation would trap is missed.", "search": "At the core the learned potential PET-MAD made 96 relaxations, from unlike hollows and other places and from random leaps. At each charge of the main search another learned potential relaxed 76 starts. DFT relaxed 23 structures: the lowest of those, and at other charges its own lowest and some with a bond opened, and some for their likeness to the crystal's best. The perfect crystal was searched likewise, with 17 in DFT.", "known_errors": "This kind of calculation missed its small check against measurements. In Si, r²SCAN binds neutral O 44% and neutral B 90% more strongly than measured, and neutral Au 53% more weakly, though measurements average over sites. A weaker check of sites, mostly against images of nitride alloys, passed with 9 of 10: in eight cases in GaN, AlN and diamond (four from one experiment) r²SCAN puts the solute on the observed side of the core, as its size alone would, and in GaN it picks the dislocation that gathers more Al, but not the one that gathers more Mg. Binding energies in other hosts, and the charge levels, are unchecked. In 15 repeats, a cell with 1.8 times the atoms changed r²SCAN's binding by 0.025 eV (3%) on average, and by up to 0.08 eV (20%) for a charged dopant in GaAs. In 5, a longer line changed it by 0.016 eV (1%) on average. In 29 random cases, two searches from different seeds, one twice as wide and neither with exchanges of atoms, gave main values within 0.05 eV in 25. For a vacancy and an interstitial in SiC they differed by 0.6 and 0.7 eV (19 and 66%). In 6 cases the energy at some charge differed by over 0.1 eV, so the other charges and the levels are less sure. On 67 bindings in 14 semiconductors, r²SCAN in VASP differed by 0.024 eV (2%) on average, and at most by 0.18 eV (43%), for Cu in InP. That leaves out five in which VASP ended in another spin state, and those in which it gave no value. In 58 tests of r²SCAN, PBEsol and RPBE on small cells, these settings gave forces within 0.5% of those at 600 eV with the default cores.", "doubts": ["A charged defect's binding here includes the electrostatic potential of a charged line, which depends on the distance to the other core, and in a real crystal on its screening."], "charge": {"at_the_core": -1, "in_the_perfect_crystal": 1}, "binding_energy_eV": {"r²SCAN": 1.4, "HSE06": 1.13, "dielectric-dependent r²SCAN hybrid": 1.34}, "agreement": "All find attraction. They span 0.27 eV, or 21% of their mean size.", "by_charge": {"+3": {"r²SCAN at the core": "leaves holes in a band", "r²SCAN in the perfect crystal": "not calculated"}, "+1": {"r²SCAN at the core": "1 Se at 1.48 Å, 0.0 μB", "r²SCAN in the perfect crystal": "1 Se at 1.47 Å, 0.0 μB", "binding_eV": {"r²SCAN": -0.05, "HSE06": -0.06}}, "0": {"r²SCAN at the core": "1 Zn + 1 Se at 1.65–1.85 Å, 1.0 μB, and metastable, as freeing carriers to a band gains 1.02 eV", "r²SCAN in the perfect crystal": "1 Zn at 1.84 Å, 1.0 μB"}, "−1": {"r²SCAN at the core": "2 Zn at 1.62–1.63 Å, 0.0 μB", "r²SCAN in the perfect crystal": "2 Zn at 1.74 Å, 0.0 μB", "binding_eV": {"r²SCAN": 2.15, "HSE06": 2.15}}, "−2": {"r²SCAN at the core": "2 Zn at 1.61–1.64 Å, 1.0 μB, but not stable while the clean core is neutral, so the core itself may hold these carriers", "r²SCAN in the perfect crystal": "not calculated"}, "−3": {"r²SCAN at the core": "2 Zn at 1.62–1.65 Å, 0.0 μB, but not stable while the clean core is neutral, so the core itself may hold these carriers", "r²SCAN in the perfect crystal": "not calculated"}}, "charge_levels": {"about": "Transitions between the charges that count, in eV above the perfect crystal's valence edge, so with no shallow, hydrogen-like ones. HSE06 has only the charges that r²SCAN makes stable, or nearly so, in or near its gap, at the core or in the crystal. The core's are given only within the window in which the clean core stays neutral, as judged by the clean array's bands and by opening or forming a bond to trap two carriers, with like trials of one.", "r²SCAN": {"crystal's_gap": 1.88, "in_the_perfect_crystal": {"+1/−1": 1.31}, "window": [0.57, 1.56], "at_the_core": "none found", "binding_eV_with_the_Fermi_level_at_the_window's_ends": [0.67, 2.15]}, "HSE06": {"crystal's_gap": 2.42, "in_the_perfect_crystal": {"+1/−1": 1.72}, "window": [0.62, 2.0], "at_the_core": "none found", "binding_eV_with_the_Fermi_level_at_the_window's_ends": [-0.06, 2.15]}}, "by_place": {"about": "r²SCAN's binding at each unlike place that it relaxed, with the charge +1 there and in the perfect crystal. It leaves out 1 where the defect didn't hold that charge or the other dislocation changed, which may be lower.", "columns": ["x from the core's middle (Å)", "y", "the clean site's volume (% over the crystal's)", "nearest atoms", "binding (eV)"], "rows": [[-3.2, -7.2, 1.4, "1 Se at 1.48 Å", -0.05], [6.0, -0.9, 0.4, "1 Se at 1.47 Å", -0.13], [-0.4, -5.2, 3.0, "1 Se at 1.48 Å", -0.14], [-0.7, -3.8, 3.3, "1 Se at 1.48 Å", -0.16], [2.7, -3.8, 2.5, "1 Se at 1.47 Å", -0.25], [-0.4, -2.4, 5.2, "1 Se at 1.47 Å", -0.32]]}, "structures_in_r²SCAN": {"about": "Of the main states. Atoms are given in Å from the guest, with z along the line, and at the core y normal to {111}. The crystal's nearest neighbours are 2.45 Å apart. An interstitial's clean site is the six nearest atoms of the clean cell. A Löwdin charge depends on its basis, and suits only a comparison of the two places.", "clean_core": {"period_ang": 4.01, "in_8.01_ang_of_line": {"rings_of_3_4_5_or_7_atoms": {}, "atoms_without_their_four_usual_neighbours": {"Zn bonded to 3 Se": 2}}, "shortest_and_longest_bonds_ang": {"Zn–Se": [2.36, 2.52]}, "least_and_greatest_bond_angle_deg": [94, 125]}, "at_the_core": {"ang_from_the_core's_middle": 0.2, "side": "level with its middle", "clean_site's_Voronoi_volume_percent_over_the_crystal's": 5.3, "electron's_potential_energy_at_the_clean_site_over_the_far_atoms'_eV": -0.68, "nearest_atoms": "2 Zn at 1.62–1.63 Å", "host_atoms_that_moved_over_0.3_bonds": 0, "Lowdin_charge_e": -0.65, "moment_added_to_the_cell_muB": 0.0, "charge_correction_eV": 0.08, "atoms": ["H 0.00 0.00 0.00", "Zn 0.07 0.00 1.62", "Zn -0.05 0.00 -1.63", "Se -2.18 -1.12 -1.64", "Se 2.20 -1.13 1.64", "Se -0.02 2.38 -2.00", "Se 0.03 2.37 2.08", "Zn -3.22 -0.26 0.42", "Zn 3.24 -0.28 -0.42", "Se -1.97 -1.04 2.45", "Se 1.98 -1.06 -2.45", "Zn -1.12 3.16 0.07", "Se -3.36 2.20 0.24", "Se 3.40 2.19 -0.19", "Zn -1.80 -3.53 -1.25", "Zn 1.86 -3.56 1.21", "Zn 2.34 3.11 1.83", "Se -0.51 -4.26 0.80"]}, "in_the_perfect_crystal": {"nearest_atoms": "1 Se at 1.47 Å", "host_atoms_that_moved_over_0.3_bonds": 1, "Lowdin_charge_e": 0.02, "moment_added_to_the_cell_muB": 0.0, "charge_correction_eV": 0.08, "atoms": ["H 0.00 0.00 0.00", "Se 0.00 1.47 -0.01", "Zn 0.00 -2.11 -0.02", "Zn -1.24 1.99 2.13", "Zn 2.48 1.99 -0.02", "Zn -1.24 1.99 -2.16", "Se 1.19 -2.23 2.03", "Se -2.37 -2.23 -0.02", "Se 1.19 -2.23 -2.07", "Se 0.01 1.08 4.00", "Se -3.48 1.08 1.99", "Se 3.48 1.08 2.00", "Se -3.48 1.08 -2.02", "Se 3.48 1.08 -2.03", "Se 0.01 1.08 -4.03", "Zn -0.03 -1.38 4.02", "Zn -3.48 -1.38 2.03", "Zn 3.52 -1.38 1.97", "Zn -3.48 -1.38 -2.07", "Zn 3.52 -1.38 -2.01", "Zn -0.03 -1.38 -4.06"]}}, "run_times": ["r²SCAN relaxation of the host alone in the dipole's cell, with a search for lower electronic states, in our DFT code (576 atoms): 45 s on one H100.", "a search of a defect's sites and shapes, with the learned potential PET-MAD, 2 runs (576 atoms): 448 to 452 s each on 16 vCPUs (AMD EPYC, Intel Xeon).", "r²SCAN relaxation of the defect in the dipole's cell, with a search for lower electronic states, in our DFT code, 23 runs (577 atoms): 46 to 296 s each on one H100.", "relaxations with a learned potential, and not DFT, 11 runs (577 atoms): 14 to 32 s each on one shared H100.", "r²SCAN relaxation of the host after the guest has left, in the dipole's cell, with a search for lower electronic states, in our DFT code, 6 runs (576 atoms): 48 to 62 s each on one H100.", "HSE06 single point of the defect in the dipole's cell, with a search for lower electronic states, in our DFT code, 3 runs (577 atoms): 103 to 104 s each on one H100.", "HSE06 single point of the host alone in the dipole's cell, with a search for lower electronic states, in our DFT code (576 atoms): 102 s on one H100.", "r²SCAN relaxation of carriers that the clean core traps, in the dipole's cell, with a search for lower electronic states, in our DFT code, 6 runs (576 atoms): 46 to 294 s each on one H100.", "HSE06 single point of carriers that the clean core traps, in the dipole's cell, with a search for lower electronic states, in our DFT code (576 atoms): 100 s on one H100.", "dielectric-dependent r²SCAN hybrid single point of the defect in the dipole's cell, with a search for lower electronic states, in our DFT code (577 atoms): 136 s on one H100.", "dielectric-dependent r²SCAN hybrid single point of the host alone in the dipole's cell, with a search for lower electronic states, in our DFT code (576 atoms): 134 s on one H100.", "r²SCAN relaxation of the host alone in the perfect supercell, with a search for lower electronic states, in our DFT code (576 atoms): 46 s on one H100.", "r²SCAN relaxation of the defect in the perfect supercell, with a search for lower electronic states, in our DFT code, 17 runs (577 atoms): 45 to 97 s each on one H100.", "HSE06 single point of the defect in the perfect supercell, with a search for lower electronic states, in our DFT code, 2 runs (577 atoms): 101 s each on one H100.", "HSE06 single point of the host alone in the perfect supercell, with a search for lower electronic states, in our DFT code (576 atoms): 96 s on one H100.", "dielectric-dependent r²SCAN hybrid single point of the defect in the perfect supercell, with a search for lower electronic states, in our DFT code (577 atoms): 137 s on one H100.", "dielectric-dependent r²SCAN hybrid single point of the host alone in the perfect supercell, with a search for lower electronic states, in our DFT code (576 atoms): 143 s on one H100."]}